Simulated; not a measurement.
{"formula": "Sc3Mn2Ga6", "space_group": "Pnma", "property": "electric field gradients and quadrupole couplings", "method": {"name": "r²SCAN", "program": "dft", "known_error": "In our tests on 74 crystals, none a known magnet or with a U, 83 quadrupole couplings lay typically 10% from the measured ones, but small ones can be far off, and in four salts with nearly degenerate d orbitals Fe's Mössbauer splittings were mostly 1.6 to 3 times too large."}, "notes": ["The gradients are for atoms at rest. Vzz is the tensor's principal value of largest size. A coupling is the size of eQVzz/h, for the isotope's tabulated quadrupole moment Q (Stone, IAEA, INDC(NDS)-0833, 2021). A site's number counts its element's sites in the structure's order.", "The remaining notes are on the crystal's structure and ground state.", "r²SCAN can give a metal moments that are too large, or that the real one lacks, and can choose the wrong order."], "caution": "Some of these results are doubtful; see the notes after them.", "values": {"sites": {"Sc1": {"Vzz_1e21_V_per_m2": -2.5, "asymmetry": 0.49, "isotope": "45Sc", "quadrupole_coupling_size_MHz": 13.3, "highest_NQR_line_MHz": 2.78}, "Sc2": {"Vzz_1e21_V_per_m2": -2.33, "asymmetry": 0.65, "isotope": "45Sc", "quadrupole_coupling_size_MHz": 12.4, "highest_NQR_line_MHz": 2.54}, "Mn1": {"Vzz_1e21_V_per_m2": -3.45, "asymmetry": 0.56, "isotope": "55Mn", "quadrupole_coupling_size_MHz": 27.5, "highest_NQR_line_MHz": 7.83}, "Mn2": {"Vzz_1e21_V_per_m2": 2.46, "asymmetry": 0.79, "isotope": "55Mn", "quadrupole_coupling_size_MHz": 19.6, "highest_NQR_line_MHz": 5.38}, "Ga1": {"Vzz_1e21_V_per_m2": -8.8, "asymmetry": 0.98, "isotope": "69Ga", "quadrupole_coupling_size_MHz": 36.4, "highest_NQR_line_MHz": 20.9}, "Ga2": {"Vzz_1e21_V_per_m2": -4.69, "asymmetry": 0.12, "Vzz_axis": "towards a neighbouring Mn", "isotope": "69Ga", "quadrupole_coupling_size_MHz": 19.4, "highest_NQR_line_MHz": 9.72}, "Ga3": {"Vzz_1e21_V_per_m2": -5.19, "asymmetry": 0.89, "isotope": "69Ga", "quadrupole_coupling_size_MHz": 21.5, "highest_NQR_line_MHz": 12.1}, "Ga4": {"Vzz_1e21_V_per_m2": -5.15, "asymmetry": 0.52, "isotope": "69Ga", "quadrupole_coupling_size_MHz": 21.3, "highest_NQR_line_MHz": 11.1}}}, "structure": {"cell": {"a": 8.059, "b": 8.511, "c": 10.767}, "sites": [["Sc", "4c", 0.0494, 0.25, 0.0677], ["Sc", "8d", 0.0621, 0.5567, 0.6419], ["Mn", "4c", 0.1411, 0.25, 0.7668], ["Mn", "4c", 0.189, 0.25, 0.5165], ["Ga", "4c", 0.2246, 0.25, 0.284], ["Ga", "4c", 0.4003, 0.25, 0.9197], ["Ga", "8d", 0.114, 0.5827, 0.1502], ["Ga", "8d", 0.2043, 0.005, 0.9147]], "relaxed_in": "r²SCAN", "starting_structure": "a measured one from the Crystallography Open Database"}, "ground_state": {"method": "r²SCAN", "program": "dft", "energy_above_hull_meV_per_atom": 4, "magnetic_order": "antiferromagnetic", "kind_of_order_is_decided_in_this_method": false}, "notes_on_the_results": {"notes": ["By Löwdin's projections, Ga1's p orbital along the axis of Vzz holds 1.02 electrons, and the two across it 0.78 each on average; Ga3's p orbital along the axis of Vzz holds 0.90 electrons, and the two across it 0.77 each on average; Ga4's p orbital along the axis of Vzz holds 0.89 electrons, and the two across it 0.78 each on average. These counts move charge from anions to cations, so they compare only between sites with like neighbours, and to about 0.03 electron. In our tests such counts followed large changes of a gradient, but not always those of about 10%.", "At Sc1, Sc2, Mn1 and Mn2, a coarser mesh of k-points may change the gradient by up to a quarter, or by 0.04 × 10²¹ V/m² where it is small.", "The gradients are those of the magnetic state, whose order, uneven filling of the orbitals or slight distortion can give a site a gradient or an asymmetry that the structure's symmetry forbids. Where it makes a site's atoms differ, the largest is given. Vzz runs from ±4.91 to 5.19 at Ga3 and from −2.33 to −2.09 at Sc2. An NQR line leaves out the hyperfine field of that order, which would split it.", "Where the asymmetry is near 1, Vzz's sign and axis say little.", "The remaining notes are on the crystal's structure and ground state.", "The magnetic order is undecided, since the lowest states are too close to rank with confidence.", "In its magnetic order, a distortion shifts atoms by up to 0.02 Å, which is averaged out in the structure that is given."]}, "run_times": {"this_property": ["r²SCAN single point with electric field gradients (88 atoms, 72 k-points, spin-polarised): 17 min on 32 vCPUs (AMD EPYC).", "r²SCAN single point with electric field gradients (88 atoms, 36 k-points, spin-polarised): 15 min on 16 vCPUs (AMD EPYC).", "r²SCAN single point (88 atoms, 72 k-points, spin-polarised): 22 min on 32 vCPUs (AMD EPYC).", "Together these used 25 vCPU-hours."]}}